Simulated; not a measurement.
{"property": "capture of carriers at a defect's level", "host": "silicon", "formula": "Si", "space_group": "Fd-3m", "defect": "C on a site of Si next to an interstitial H", "symbol": "C_Si–H_i", "level": "(+1/0)", "series": ["Capture at the levels of C_Si–H_i in silicon", "Capture at the (+1/0) level of C_Si in silicon, alone and with a neighbouring defect", "Capture at the (+1/0) level of H_i in silicon, alone and with a neighbouring defect"], "method": "Every value is calculated by DFT, and not measured, in our plane-wave PAW DFT code. Each is under its method's name: the screened hybrid HSE06; DD-r²SCAN, which is r²SCAN with a share of 1/ε∞ = 0.089 of unscreened exact exchange; the middle-range hybrid HISS; or plain r²SCAN, whose gap is too narrow. The cell has 216 sites, on r²SCAN's lattice, with a shifted 2×2×2 k-mesh and smooth cutoffs centred on 480 eV (HSE06 and HISS) and 510 eV (DD-r²SCAN and r²SCAN). Each charge's start came from a search of many sites, shapes and spins in r²SCAN and HSE06, on an earlier build. HSE06 relaxed those starts. To find two states that a downhill path joins, one charge's structure is then given the other charge and relaxed. Each method relaxed both states at those spins, and followed each along the line through the minima, with closed shells kept unpolarised. Lower electronic states were searched for at both minima's structures, and not at the other points. The points take a looser SCF tolerance than the default, which moved a test's energy by under 0.2 meV. Where the carrier leaves its orbital on the defect, the difference of the two curves is extended as a straight line. Levels have Kumagai and Oba's correction (Phys. Rev. B 89, 195205), and count from that method's own band edges. Cross-sections follow Alkauskas, Yan and Van de Walle (Phys. Rev. B 90, 075202), on each method's anharmonic curves. All take HSE06's electron–phonon coupling with the bands within 26 meV of the edge, uncorrected for the cell's charge, and a point charge's Sommerfeld factor at HSE06's harmonic mean mass. That analysis is by our own code. There is no spin–orbit coupling, dispersion term, vibrational entropy or narrowing of the gap by vibrations.", "lab_check": {"result": "This kind missed most of the marks that were set before it was compared with measurements. Only its levels passed. The figures are HSE06's, mostly for Si, Ge and GaN, and no gate oxide or silicon nitride was checked.", "levels": "Passed in HSE06 and DD-r²SCAN, and missed in the other two. 55 of 57 were found, and missed by 0.13 eV on average (10% of the gap), and by up to 0.67. DD-r²SCAN's missed by 0.13, HISS's by 0.18 and r²SCAN's by 0.28. Differences within a host missed by 0.14 eV, which is 90% of their mean size, though those over 0.2 eV had the right sign in 93% of pairs. The only three in oxides (Ga₂O₃ and ZnO) were all about 0.4 eV too shallow (34 to 71% of their depth). HSE06's gaps of GaN and AlN are 8% too narrow, and the other hybrids' 5 to 16% too wide. Oxides' gaps may be further off.", "relaxation_energies": "Missed. 20 were too large by 0.17 eV on average (53% of the measured mean), as an offset and not a factor, and the other hybrids' were larger still. In GaN about 0.07 eV of that comes from how the measured ones are defined. Changes within a host were good to 28%, and those over 0.1 eV had the right sign in 96% of pairs. Ten phonon energies were 37% too low, largely as they leave out the ions beyond the cell.", "light": "Missed. All 16 energies were too low, by 0.45 eV on average (17%; DD-r²SCAN's missed by 12% and HISS's by 11%) and by up to 1.3 in ZnO, though changes over 0.2 eV within a host all had the right sign. Ten widths in GaN were within 11% on average, but their order was unreliable.", "cross_sections": "Missed badly. 30 of 44 got a value. The 16 that release under three times their relaxation energy were off by a median factor of 10, and by up to 10⁵. The other 14 were off by a median factor of about 6,000, and by up to 10¹⁰ or more, nearly all too low, as were all 7 at attractive centres.", "barriers": "Missed. The cross-sections' own had a value for only 11, which missed by 0.02 eV on average, or as much as their size. Of the 16 classical barriers on the curves, 8 were under 0.1 eV, and the rest were 0.12 to 2.3 eV. So a high barrier or a small cross-section here doesn't show that the real capture is slow."}, "known_error": "A random sample, of 69 levels of 25 defects, was repeated in HSE06 in a cell about twice as large, at one k-point. In gaps over 2 eV the levels moved by 0.3% of the gap on average, the relaxation energies by 1.5% of their mean and the barriers by 5% of theirs. In narrower gaps those were 1.3%, 7% and 27%, the last mostly in a few cases. Cross-sections typically moved under twofold, but at worst by over 10⁵ (in Ge). By the later, fuller set of those repeats, about one in nine distances between the minima, and one in seven Huang–Rhys factors, moved by 10% or more. Searching 26 crossings in all coordinates changed their barriers by about 20% of their mean, and lowered 5 by over 0.1 eV. In a small cell, VASP's HSE06 repeated 172 sums of the two relaxation energies to 0.3% of their mean in the wider gaps, and to 0.5% in the narrower. In one more it ended in another electronic state, and was 55% higher. A barrier that rests on an extended curve is rough. Searching 61 defects again, with three times the random moves, found a lower state at 7 of their 183 stable charges (4%).", "definitions": "Q is the mass-weighted distance along the straight line from the higher charge's minimum (x = 0) to the lower's (x = 1). A charge's relaxation energy is its energy at the other's structure above its own minimum. Its phonon energy is from the cell's curvature along Q about that minimum, and its Huang–Rhys factor counts the phonons in its relaxation. A barrier on the curves is the least classical energy at which the two states meet, with the carrier at its band's edge. Tunnelling or a crossing off the line can make a real activation energy far lower, and a repulsive centre's field adds to it. Marcus's is (released − λ)²/4λ, for the mean relaxation energy λ, where the two are within twofold. A capture is inverted if it releases more than the final charge's relaxation energy. Light's energies are vertical ones, between the level and that band's edge. They're given where they lie in the gap and both charges keep the carrier on the defect, and don't show that it glows. A width is at half height, for a Gaussian. It takes one vibration along the line for all those in the cell, and so is narrower than they would give wherever soft and stiff ones both take part. A cross-section is for direct capture by many phonons alone, into one final structure, and is the coefficient over √(3kT/m), with the density-of-states mass. It leaves out capture through excited or hydrogen-like states, other vibrations, Auger capture and light, so a real one can be far larger. The carrier is taken to be in its band, though many oxides trap holes by themselves. A host's atom between the sites, with an empty site beside it, has sometimes just swung aside by about 1 Å, with its bonds whole. A small v is a vacancy.", "notes_with_values_in_HSE06_unless_they_name_another_method": ["Some of these results are doubtful; see the notes after them."], "band_gap_eV": {"HSE06": 1.14, "DD-r²SCAN": 1.15, "HISS": 1.42, "r²SCAN": 0.77}, "level_above_valence_band_eV": {"HSE06": 0.23, "DD-r²SCAN": 0.14, "HISS": 0.35, "r²SCAN": -0.01}, "distance_between_the_minima_u½Å": {"HSE06": 1.0, "DD-r²SCAN": 0.98, "HISS": 1.03, "r²SCAN": 0.91}, "longest_move_of_an_atom_Å": {"HSE06": 0.11, "DD-r²SCAN": 0.11, "HISS": 0.11, "r²SCAN": 0.09}, "states": [{"charge": 1, "net_spin_μB": 0, "structure_in_HSE06": "One C lies 0.36 Å from a 4-fold site of Si, with 1 H at 1.11 Å and 3 Si at 1.98 Å. One H lies between the sites, with 1 C at 1.11 Å and 4 Si at 2.18 to 2.48 Å. Those two atoms are 1.11 Å apart.", "relaxation_energy_eV": {"HSE06": 0.1, "DD-r²SCAN": 0.1, "HISS": 0.12, "r²SCAN": 0.08}, "phonon_energy_meV": {"HSE06": 30, "DD-r²SCAN": 30, "HISS": 32, "r²SCAN": 29}, "Huang_Rhys_factor": {"HSE06": 3.5, "DD-r²SCAN": 3.4, "HISS": 4.0, "r²SCAN": 2.8}}, {"charge": 0, "net_spin_μB": 1, "structure_in_HSE06": "One C lies 0.44 Å from a 4-fold site of Si, with 1 H at 1.12 Å and 3 Si at 1.97 Å. One H lies between the sites, with 1 C at 1.12 Å and 4 Si at 2.14 to 2.45 Å. Those two atoms are 1.12 Å apart.", "relaxation_energy_eV": {"HSE06": 0.08, "DD-r²SCAN": 0.08, "HISS": 0.1, "r²SCAN": 0.07}, "phonon_energy_meV": {"HSE06": 27, "DD-r²SCAN": 27, "HISS": 28, "r²SCAN": 27}, "Huang_Rhys_factor": {"HSE06": 3.0, "DD-r²SCAN": 3.0, "HISS": 3.4, "r²SCAN": 2.6}}], "electron_capture": {"reaction": "C_Si–H_i(+1) + e⁻ → C_Si–H_i(0)", "centre": "attractive", "energy_released_eV": {"HSE06": 0.91, "DD-r²SCAN": 1.0, "HISS": 1.08, "r²SCAN": 0.79}, "barrier_on_the_curves_eV": {"HSE06": "not found, as the level stops moving", "DD-r²SCAN": "not found, as the level stops moving", "HISS": "not found, as the level stops moving", "r²SCAN": "not found, as the level stops moving"}, "Marcus's_barrier_eV": {"HSE06": 1.78, "DD-r²SCAN": 2.26, "HISS": 2.12, "r²SCAN": 1.66}, "emitted_light_eV": {"HSE06": 0.83, "DD-r²SCAN": 0.92, "HISS": 0.98, "r²SCAN": 0.72}, "its_width_at_0_K_eV": {"HSE06": 0.1, "DD-r²SCAN": 0.1, "HISS": 0.11, "r²SCAN": 0.1}, "absorbed_light_that_frees_the_carrier_eV": {"HSE06": 1.01, "DD-r²SCAN": 1.1, "HISS": 1.2}, "no_cross_section": "The curves give none."}, "hole_capture": {"reaction": "C_Si–H_i(0) + h⁺ → C_Si–H_i(+1)", "centre": "neutral", "energy_released_eV": {"HSE06": 0.23, "DD-r²SCAN": 0.14, "HISS": 0.35, "r²SCAN": -0.01}, "barrier_on_the_curves_eV": {"HSE06": 0.03, "DD-r²SCAN": 0.0, "HISS": 0.07, "r²SCAN": 0.03}, "Marcus's_barrier_eV": {"HSE06": 0.05, "DD-r²SCAN": 0.01, "HISS": 0.13, "r²SCAN": 0.03}, "emitted_light_eV": {"HSE06": 0.13, "HISS": 0.22}, "its_width_at_0_K_eV": {"HISS": 0.16}, "absorbed_light_that_frees_the_carrier_eV": {"HSE06": 0.31, "DD-r²SCAN": 0.23, "HISS": 0.44, "r²SCAN": 0.06}, "direct_multiphonon_cross_section_at_300_K_cm²": {"HSE06": 8e-16, "DD-r²SCAN": 1.3e-15, "HISS": 2.6e-16}, "its_range_among_the_hybrids_in_decades": 0.7, "in_HSE06": {"coupling_eV_per_u½Å": 0.0092, "coupling_taken_at": "C_Si–H_i(+1)", "Sommerfeld_factor_at_300_K": 1.0, "coefficient_at_300_K_cm³_per_s": 1.2e-08, "cross_section_cm²": {"150 K": 7.9e-16, "450 K": 7.6e-16}, "its_activation_energy_near_300_K_eV": 0.0}}, "agreement_between_methods": {"the_level_lies": {"in the gap's lower half": "HSE06, DD-r²SCAN and HISS", "outside the gap": "r²SCAN"}, "the_electron's_capture_is": {"inverted": "HSE06, DD-r²SCAN, HISS and r²SCAN"}, "the_hole's_capture_is": {"inverted": "HSE06, DD-r²SCAN and HISS", "not inverted": "r²SCAN"}, "range_of_λ_among_the_hybrids_as_percent_of_its_mean": 18}, "atoms_in_HSE06": {"orbital_that_takes_the_carrier": "By Löwdin's projections at x = 0.5 and one k-point, which can make like atoms differ, it has 53% on Si4 (mostly p) and 6% on C1 (mostly p), and 8% on the half of the atoms that is furthest from the defect.", "bonds_and_near_distances_that_change_most_Å_from_+1_to_0": ["Si5–Si8 2.379 → 2.343", "Si10–Si7 2.379 → 2.343", "Si9–Si6 2.379 → 2.343", "Si2–C1 1.982 → 1.966", "Si3–C1 1.982 → 1.965", "C1–Si1 1.981 → 1.966"], "columns": "atom | place at x = 0, in Å from the defect's middle | move to x = 1, in Å | moments at x = 0 and 1, in μB", "nearest_atoms": ["H1 | 0.32 -0.32 -0.32 | -0.04 0.04 0.04 | 0.00 0.04", "C1 | -0.32 0.32 0.32 | -0.04 0.04 0.04 | 0.00 0.07", "Si1 | -1.37 1.37 -0.99 | -0.01 0.01 0.02 | 0.00 0.01", "Si2 | 0.99 1.37 1.37 | -0.02 0.01 0.01 | 0.00 0.01", "Si3 | -1.37 -0.99 1.37 | -0.01 0.02 0.01 | 0.00 0.01", "Si4 | 1.58 -1.58 -1.58 | -0.06 0.06 0.06 | 0.00 0.43", "Si5 | 2.67 -2.67 0.14 | 0.00 0.00 -0.04 | 0.00 0.04", "Si6 | 2.67 0.14 -2.67 | 0.00 -0.04 0.00 | 0.00 0.04", "Si7 | -0.14 -2.67 -2.67 | 0.04 0.00 0.00 | 0.00 0.04", "Si8 | 4.02 -4.02 -1.29 | 0.00 0.00 0.03 | 0.00 0.03", "Si9 | 4.02 -1.29 -4.02 | 0.00 0.03 0.00 | 0.00 0.03", "Si10 | 1.29 -4.02 -4.02 | -0.03 0.00 0.00 | 0.00 0.03"]}, "curves_in_HSE06": {"columns": "x | Q in u½Å | the cell's energy in eV above its own minimum, of C_Si–H_i(+1) | of C_Si–H_i(0). Brackets mark a point that the curve leaves out, as one charge's electrons are changing their state there or before it, and a dash one that wasn't obtained.", "points": ["-4.94 | -4.95 | 2.589 | (2.693)", "-3.62 | -3.62 | 1.397 | 1.594", "-2.37 | -2.37 | 0.601 | 0.849", "-1.15 | -1.15 | 0.141 | 0.355", "0.00 | 0.00 | 0.000 | 0.081", "0.25 | 0.25 | 0.007 | 0.046", "0.50 | 0.50 | 0.026 | 0.021", "0.75 | 0.75 | 0.059 | 0.005", "1.00 | 1.00 | 0.105 | 0.000", "2.30 | 2.30 | 0.548 | 0.151", "3.56 | 3.57 | (1.274) | 0.617", "4.80 | 4.81 | (2.152) | 1.411", "6.09 | 6.10 | – | 2.603"]}, "host_crystal": {"primitive_cell_Å": ["0.0000 2.7221 -2.7221", "-2.7221 -2.7221 0.0000", "0.0000 2.7221 2.7221"], "supercell_matrix": [[-3, -6, -3], [-3, 0, 3], [-3, 0, -3]], "nearest_image_Å": 16.3, "means_over_directions_in_HSE06": {"optical_permittivity": 11.22, "static_permittivity": 11.2}, "masses_of_one_band_and_valley_in_HSE06": {"electron": {"density_of_states": 0.32, "harmonic_mean": 0.26}, "hole": {"density_of_states": 0.57, "harmonic_mean": 0.22}}}, "notes_on_the_results": {"notes_with_values_in_HSE06_unless_they_name_another_method": ["In HSE06, DD-r²SCAN, HISS and r²SCAN the level stops moving along the line before it reaches the conduction band. An excited state, which an extended curve may follow, or other motions could still take it there, so this doesn't show that electrons are captured slowly.", "In r²SCAN the level lies outside the gap, so one of the two charges would give up its carrier to a band."]}, "run_times": ["HSE06 relaxation and search for lower electronic states in our DFT code, 3 runs (217 atoms): 45 to 51 s each on one H200.", "HSE06 in our DFT code: both charges' relaxations, the points of both curves, and the searches for lower electronic states (217 atoms): 452 s on one H200.", "HSE06 relaxation of the perfect supercell, and band edges in the primitive cell, in our DFT code (216 atoms): 28 s on one H200.", "HSE06 electron–phonon couplings with the band edges in our DFT code (217 atoms): 471 s on one H200.", "DD-r²SCAN in our DFT code: both charges' relaxations, the points of both curves, and the searches for lower electronic states (217 atoms): 661 s on one H200.", "DD-r²SCAN relaxation of the perfect supercell, and band edges in the primitive cell, in our DFT code (216 atoms): 21 s on one H200.", "HISS in our DFT code: both charges' relaxations, the points of both curves, and the searches for lower electronic states (217 atoms): 500 s on one H200.", "HISS relaxation of the perfect supercell, and band edges in the primitive cell, in our DFT code (216 atoms): 29 s on one H200.", "r²SCAN in our DFT code: both charges' relaxations, the points of both curves, and the searches for lower electronic states (217 atoms): 2,534 s on 32 vCPUs (AMD EPYC).", "r²SCAN relaxation of the perfect supercell, and band edges in the primitive cell, in our DFT code (216 atoms): 48 s on 32 vCPUs (AMD EPYC)."]}